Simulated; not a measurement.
{"formula": "K2TiGeS5", "space_group": "Cmc2_1", "property": "effective masses", "method": {"name": "r²SCAN+rVV10 without spin–orbit coupling or phonons, as the bare bands' conductivity masses, averaged over each edge's carriers at 300 K", "program": "The DFT code and BoltzTraP2 26.3.1", "known_error": "In our tests against HSE06 with spin–orbit coupling, r²SCAN's mean masses were 8% off for the electrons of 12 semiconductors and 13% off for the holes of nine, which were mostly too light."}, "notes": ["A carrier's mass is the harmonic mean over directions.", "The distance to the next band is the least at one k-point, among the states within 0.1 eV of the edge.", "Values are capped at 50 mₑ. A heavier mass is only rough, and the interpolation's noise can make it far too light.", "Coordinates of k are in the reciprocal axes of the conventional cell.", "The remaining notes are on the crystal's structure and ground state.", "The gap in r²SCAN+rVV10 is typically 20 to 30% too narrow, by our tests."], "caution": "Some of these results are doubtful; see the notes after them.", "structure": {"cell": {"a": 3.615, "b": 18.008, "c": 13.363}, "sites": [["K", "4a", 0, 0.123, 0], ["K", "4a", 0, 0.1366, 0.3681], ["Ti", "4a", 0, 0.2155, 0.6534], ["Ge", "4a", 0, 0.4391, 0.2595], ["S", "4a", 0, 0.0476, 0.6535], ["S", "4a", 0, 0.2982, 0.0388], ["S", "4a", 0, 0.3156, 0.2858], ["S", "4a", 0, 0.3336, 0.6823], ["S", "4a", 0, 0.4978, 0.3963]], "relaxed_in": "r²SCAN+rVV10", "starting_structure": "a calculated one from the Alexandria database"}, "values": {"electron_mass_mₑ": 2.1, "electron_masses_by_direction_mₑ": {"along a": 0.74, "along c": 13, "along b": 43}, "electron_density_of_states_mass_mₑ": 3.8, "effective_density_of_conduction_states_at_300_K_per_cm3": 1.8e+20, "conduction_bottom_at": "zone-boundary point k = (0, 1, 0)", "distance_to_the_next_conduction_band_eV": 0.0, "hole_mass_mₑ": 1.2, "hole_masses_by_direction_mₑ": {"along a": 0.41, "along c": 8.5, "along b": "over 50"}, "hole_density_of_states_mass_mₑ": 3.5, "effective_density_of_valence_states_at_300_K_per_cm3": 1.6e+20, "valence_top_at": "Γ", "distance_to_the_next_valence_band_eV": 0.0}, "ground_state": {"method": "r²SCAN+rVV10", "program": "dft", "energy_above_hull_meV_per_atom": 39, "magnetic_order": "none"}, "notes_on_the_results": {"notes": ["The valence band comes within 0.02 eV of its top at the zone-boundary point k = (0, 1, 0) too.", "Holes, whose edge lies at Γ: 0.41 mₑ along a, 8.54 along c and 690 along b, with a harmonic mean of 1.18. Their band comes within 0.02 eV of that edge at the zone-boundary point k = (0, 1, 0), where the gap counts as direct. Their density-of-states mass, with all bands and valleys, is 3.50 mₑ. At the edge's own wavevector, the next band lies 0.08 eV lower. Among the states within 0.1 eV of the edge, that vertical distance falls to zero.", "HSE06 puts the conduction bottom at Γ, so the electrons' masses may differ from these."]}, "run_times": {"this_property": ["r²SCAN+rVV10 single point with band energies, 6 runs (18 atoms, 20 k-points): from 10 s (bands at 34 k-points) to 2.6 min (bands at 320 k-points) on 16 vCPUs (Intel Xeon), summing to 6.0 min.", "r²SCAN+rVV10 single point with band energies (18 atoms, 20 k-points, bands at 1 k-point): 21 s on 4 vCPUs (Intel Xeon).", "BoltzTraP2, band interpolation and Boltzmann transport (18 atoms, 6 bands, 324 irreducible k-points): 16 s on 4 vCPUs (AMD EPYC).", "Together these used 99 vCPU-minutes."]}}